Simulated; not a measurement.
{"formula": "TaSe5", "space_group": "Cmcm", "property": "surface energy and work function", "of": {"face": "(0 4 1)", "termination": "Se, with Se at 0.61 Å, Ta at 1.89 Å, Se at 2.47 Å, 2 Se at 2.98 Å, Se at 3.25 Å and 2 Se at 3.71 Å beneath it as cut"}, "method": {"name": "r²SCAN+rVV10 on a slab", "program": "dft"}, "notes": ["The cut isn't flat, but goes round some atoms.", "The cut breaks 2.2 Se–Se (2.62 Å) bonds per nm², for the two new faces together.", "The slab is bare and stoichiometric. A learned potential (PET-OMat) chose its cut and starting positions, from which r²SCAN+rVV10 relaxed it.", "The values leave out spin–orbit coupling."], "caution": "Some of these results are doubtful; see the notes after them.", "values": {"surface_energy_J_per_m2": null, "work_function_eV": null}, "structure": {"cell": {"a": 3.525, "b": 13.476, "c": 12.545}, "sites": [["Ta", "4c", 0, 0.2001, 0.25], ["Se", "4c", 0, 0.8427, 0.25], ["Se", "8f", 0, 0.2918, 0.063], ["Se", "8f", 0, 0.4215, 0.657]], "relaxed_in": "r²SCAN+rVV10", "starting_structure": "a calculated one from the Alexandria database", "slab": {"atoms": 96, "thickness_A": 13.0, "surface_cell": {"a": 7.05, "b": 26.04, "gamma": 93.9}}}, "ground_state": {"method": "r²SCAN+rVV10", "program": "dft", "energy_above_hull_meV_per_atom": 74, "magnetic_order": "none"}, "notes_on_the_results": {"notes": ["More than 3.5 Å below the face, neighbouring atoms move 1.8 Å against each other as the slab relaxes, so it may no longer be a piece of this crystal. So its figures are unreliable, and none is given as a value."], "on_the_method": {"known_error": "None applies, since it gives no value."}}, "run_times": {"this_property": ["The learned potential PET-OMat, first guess at the structure, which DFT may not use (12 atoms): 8 s on 4 vCPUs (Intel Xeon).", "The learned potential PET-OMat, screening and relaxations of candidate slabs, 3 runs (at most 112 atoms): from 97 s (1 face) to 6.8 min (14 faces) on 16 vCPUs, summing to 12 min.", "r²SCAN+rVV10 relaxation in a fixed cell (24 atoms, 33 k-points, cell with vacuum, 6 steps): 75 s on 4 vCPUs (Intel Xeon 6975P-C).", "r²SCAN+rVV10 relaxation in a fixed cell (48 atoms, 18 k-points, cell with vacuum, 9 steps): 9 s on one H100 GPU.", "r²SCAN+rVV10 relaxation in a fixed cell, 2 runs (cell with vacuum): 7.4 min (48 atoms, 22 k-points, 9 steps) and 32 min (96 atoms, 12 k-points, 18 steps) on 16 vCPUs (Intel Xeon).", "r²SCAN+rVV10 single point, 2 runs: 79 s (12 atoms, 800 k-points) and 2.2 min (24 atoms, 80 k-points, cell with vacuum) on 4 vCPUs (Intel Xeon).", "r²SCAN+rVV10 single point (48 atoms, 32 k-points, cell with vacuum): 5 s on one H100 GPU.", "r²SCAN+rVV10 single point, 5 runs: from 56 s (12 atoms, 960 k-points) to 9.0 min (96 atoms, 24 k-points, cell with vacuum) on 16 vCPUs, summing to 23 min.", "r²SCAN+rVV10 single point with band energies (48 atoms, 32 k-points, bands at 17 k-points, cell with vacuum): 3.3 min on 16 vCPUs (Intel Xeon).", "Together these used 21 vCPU-hours and 14 s of an H100.", "These runs were for 4 cuts of its faces together."]}}